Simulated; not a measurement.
{"material": "amorphous Si₆₀Mg₄₀ oxide", "family": "silicate glasses and oxynitrides", "design": {"base": "Si", "second": "Mg", "second_percent": 40, "third": null, "third_percent": 0, "fourth": null, "fourth_percent": 0, "nitrogen": 0}, "nominal_atomic_percent": {"Mg": 15.38, "O": 61.54, "Si": 23.08}, "method": "One cell of this glass, which learned potentials quenched from the melt and DFT then relaxed. One cell's values scatter about the glass's. Springs kept the hot anions from pairing. So fast a quench leaves more disorder than a real glass has, and the composition may really crystallise or unmix. VASP then calculated the cells in r²SCAN+rVV10 at one k-point, without spin. A cell counts as relaxed if no force is over 0.15 eV/Å. A learned potential proposes how the ions follow a strain or a field, and directions in which it slides are pinned. That can leave one cell's modulus a fifth too high. The moduli are Voigt's averages, an upper bound. Neighbours are counted within 1.32 times the cation's usual distance to its three nearest anions, and their means are over the cations. The mean bond length averages each kind of bond's median. The formation energy is from the elements' crystals and molecules, whose runs had their own cutoff and k-meshes, with no correction. The electrons' responses are plain r²SCAN's. The spectrum is of independent electrons on a finer mesh, with the empty bands raised by HSE06's shift. Tauc's line is fitted where α is 30,000 to 200,000 per cm, and no gap is given where it ends well below the cells' lowest transitions. The index is at 633 nm, from ε∞ in a finite field, with that spectrum's dispersion.", "check_against_measurements": {"summary": "Against measurements on dense films and bulk glasses of oxides and oxynitrides, this method's mean error, and its root-mean-square error in a change, were: density 1% low and 5% (45 cases); Young's modulus 18% low and 21% (29 cases); index 1% high and 3% (34 cases); dielectric constant κ 3% low and 37% (76 cases); Tauc gap 13% low and 23% (31 cases, and 1 with no value). Over amorphous materials of all sorts, they were 1% high and 2% for 50 bond lengths, and 1% high and 13% for 53 coordination numbers. No formation energy or thermal conductivity was compared.", "properties": {"density": {"bar": "met", "least_change_taken_as_resolved": "12%"}, "Young's modulus": {"bar": "missed, with an error in a change of 21% (23% among films), against a bar of 11% and 64% for predicting no change", "least_change_taken_as_resolved": "26%"}, "refractive index": {"bar": "missed, with an error in a change of 4.1% among films, against a bar of 3.5% and 19% for predicting no change", "least_change_taken_as_resolved": "7%"}, "dielectric constant κ": {"bar": "missed, with an error in a change of 37% (45% among films), against a bar of 15% and 90% for predicting no change", "least_change_taken_as_resolved": "57%"}, "Tauc gap": {"bar": "missed, with an error in a change of 23%, against a bar of 9% and 39% for predicting no change", "least_change_taken_as_resolved": "26%"}, "mean bond length": {"bar": "missed, with an error in a change of 2.7% among films, against a bar of 2% and 22% for predicting no change", "least_change_taken_as_resolved": "4%"}, "mean coordination number": {"bar": "missed, with an error in a change of 13% (15% among films), against a bar of 10% and 69% for predicting no change", "least_change_taken_as_resolved": "17%"}}}, "atoms_in_the_cell": {"Mg": 15, "O": 61, "Si": 23}, "density_g_per_cm3": 2.76, "youngs_modulus_gpa": 109.975, "mean_coordination": 4.553, "mean_bond_length_angstrom": 1.829, "formation_energy_ev_per_atom": -2.992, "static_dielectric_constant": 6.139, "refractive_index": 1.58, "tauc_gap_ev": 6.149, "bulk_modulus_gpa": 76.929, "shear_modulus_gpa": 43.581, "electronic_dielectric_constant": 2.465, "hse06_gap_between_levels_at_gamma_ev": 5.953, "failures": [], "structure_from_the_learned_potential": {"cubic_cell_side_angstrom": 10.659, "positions_angstrom": {"Mg": [[3.736, 3.621, 5.597], [7.939, 7.752, 8.04], [7.046, 2.923, 5.32], [2.335, 6.836, 10.645], [5.086, 7.7, 4.223], [7.97, 0.376, 3.489], [3.406, 0.457, 7.58], [4.696, 8.452, 9.926], [8.389, 8.93, 5.643], [10.617, 5.179, 1.34], [10.193, 9.793, 8.746], [5.779, 9.922, 2.057], [5.778, 5.995, 6.509], [10.503, 3.767, 9.354], [8.033, 4.326, 10.548]], "O": [[0.212, 3.228, 0.547], [7.502, 0.188, 1.539], [5.921, 6.619, 2.666], [5.069, 2.366, 4.922], [8.156, 2.33, 3.598], [6.071, 8.42, 0.743], [0.947, 3.344, 7.934], [9.844, 8.558, 7.154], [9.7, 4.964, 5.029], [7.484, 1.077, 9.6], [0.712, 7.072, 8.812], [1.567, 3.863, 5.383], [7.87, 7.036, 5.821], [6.745, 5.916, 0.247], [7.291, 4.665, 6.17], [0.527, 10.187, 10.654], [7.753, 8.953, 3.686], [3.942, 3.198, 0.317], [0.1, 1.147, 2.162], [4.871, 0.005, 6.174], [4.271, 6.465, 10.001], [7.182, 2.756, 1.041], [5.328, 0.904, 0.474], [2.834, 0.758, 10.498], [4.657, 9.538, 8.338], [9.277, 0.671, 7.907], [1.166, 5.924, 3.762], [8.354, 7.277, 1.829], [3.306, 0.306, 4.146], [1.833, 9.889, 2.202], [9.508, 5.965, 7.388], [4.363, 2.011, 8.815], [9.68, 5.473, 10.134], [2.094, 5.116, 0.907], [1.695, 10.259, 8.408], [6.346, 6.624, 8.392], [9.13, 8.139, 9.628], [9.038, 0.053, 5.191], [2.296, 2.728, 2.161], [8.722, 4.514, 1.825], [2.831, 8.758, 10.423], [6.573, 4.162, 3.31], [4.662, 4.28, 7.177], [2.064, 8.474, 4.308], [4.81, 5.634, 4.722], [7.091, 9.324, 7.151], [4.23, 8.873, 2.914], [6.531, 2.335, 7.616], [5.954, 0.239, 3.755], [4.129, 4.608, 2.458], [8.559, 2.347, 6.505], [5.889, 4.189, 9.411], [9.808, 9.467, 2.119], [0.169, 3.661, 3.098], [0.982, 6.966, 6.086], [5.091, 7.984, 6.104], [2.866, 2.048, 6.552], [0.394, 1.525, 5.983], [8.686, 3.221, 9.041], [10.084, 7.8, 4.024], [0.439, 7.148, 0.734]], "Si": [[5.326, 3.234, 8.188], [2.871, 9.584, 3.397], [5.356, 5.182, 3.282], [9.539, 1.086, 6.285], [4.106, 1.72, 10.404], [10.194, 7.015, 10.073], [8.072, 1.963, 8.241], [0.688, 2.623, 1.932], [6.994, 1.217, 0.452], [6.803, 7.129, 1.349], [5.675, 5.807, 9.61], [8.994, 8.325, 2.898], [4.799, 0.788, 4.709], [8.572, 5.6, 6.046], [0.923, 7.36, 4.509], [3.067, 3.973, 1.429], [5.491, 9.307, 6.963], [2.057, 10.082, 9.959], [10.648, 7.164, 7.336], [0.396, 10.314, 1.631], [7.785, 3.41, 2.483], [1.388, 2.655, 6.605], [0.47, 4.567, 4.394]]}}, "structure_relaxed_by_dft": {"cubic_cell_side_angstrom": 10.612, "positions_angstrom": {"Mg": [[3.779, 3.605, 5.501], [7.861, 7.689, 8.021], [7.003, 2.939, 5.277], [2.271, 6.841, 0.008], [5.737, 8.317, 4.069], [7.927, 0.33, 3.433], [3.38, 0.401, 7.522], [4.648, 8.317, 9.819], [8.455, 8.904, 5.691], [10.558, 5.165, 1.373], [10.102, 9.777, 8.729], [5.577, 9.992, 1.831], [5.644, 5.972, 6.411], [10.495, 3.744, 9.339], [8.016, 4.317, 10.51]], "O": [[0.225, 3.192, 0.58], [7.397, 0.191, 1.508], [5.96, 6.678, 2.769], [5.092, 2.284, 4.797], [8.055, 2.288, 3.567], [6.013, 8.372, 0.701], [1.003, 3.236, 7.955], [9.842, 8.532, 7.15], [9.646, 4.936, 5.037], [7.415, 1.106, 9.532], [0.709, 7.056, 8.842], [1.563, 3.843, 5.409], [7.89, 7.038, 5.84], [6.67, 5.864, 0.274], [7.219, 4.675, 6.159], [0.482, 10.114, 0.014], [7.713, 8.81, 3.743], [3.779, 3.247, 0.191], [0.199, 1.123, 2.201], [4.867, 0.004, 6.159], [4.187, 6.361, 9.976], [7.148, 2.782, 1.028], [5.255, 0.985, 0.495], [2.768, 0.762, 10.503], [4.59, 9.397, 8.245], [9.215, 0.686, 7.84], [1.173, 5.856, 3.759], [8.319, 7.265, 1.784], [3.29, 0.245, 4.099], [1.796, 9.721, 2.194], [9.473, 5.924, 7.409], [4.357, 1.932, 8.753], [9.643, 5.456, 10.128], [1.988, 5.145, 0.917], [1.664, 10.232, 8.377], [6.232, 6.596, 8.363], [9.04, 8.112, 9.596], [8.982, 0.069, 5.14], [2.346, 2.818, 2.219], [8.697, 4.516, 1.849], [2.818, 8.723, 10.37], [6.529, 4.195, 3.297], [4.595, 4.236, 7.165], [2.1, 8.394, 4.329], [4.659, 5.336, 4.74], [7.081, 9.293, 7.146], [4.235, 8.818, 2.785], [6.509, 2.315, 7.516], [5.903, 10.585, 3.766], [4.219, 4.765, 2.213], [8.563, 2.401, 6.439], [5.872, 4.118, 9.37], [9.683, 9.502, 2.196], [0.145, 3.588, 3.146], [0.997, 6.903, 6.102], [5.177, 7.978, 5.91], [2.912, 2.001, 6.48], [0.429, 1.495, 5.942], [8.669, 3.223, 8.999], [10.08, 7.747, 4.012], [0.38, 7.189, 0.808]], "Si": [[5.294, 3.182, 8.13], [2.883, 9.452, 3.359], [5.299, 5.232, 3.289], [9.509, 1.112, 6.222], [4.014, 1.747, 10.335], [10.112, 7.013, 10.087], [8.046, 1.984, 8.171], [0.736, 2.614, 1.967], [6.943, 1.261, 0.431], [6.748, 7.1, 1.354], [5.603, 5.726, 9.58], [8.971, 8.245, 2.905], [4.776, 0.714, 4.668], [8.529, 5.576, 6.06], [0.963, 7.288, 4.519], [3.046, 4.053, 1.387], [5.487, 9.24, 6.902], [2.016, 10.037, 9.928], [0.005, 7.123, 7.352], [0.383, 10.235, 1.659], [7.728, 3.426, 2.489], [1.436, 2.608, 6.587], [0.463, 4.518, 4.415]]}}, "run_times": ["melt and quench on the learned potential PET-MAD-S 1.6 (with VASP's single points, to correct its pressure), 4 runs (99 atoms): 5,955 to 6,135 s each on 4 vCPUs (AMD EPYC).", "r²SCAN+rVV10 relaxation in VASP, 6 runs (99 to 101 atoms): 175 to 725 s each on 16 vCPUs (AMD EPYC, Intel Xeon).", "r²SCAN response to a field in VASP, 4 runs (99 to 101 atoms): 761 to 1,679 s each on 16 vCPUs (AMD EPYC).", "r²SCAN+rVV10 force constants in VASP, 4 runs (99 to 101 atoms): 388 to 607 s each on 16 vCPUs (AMD EPYC, Intel Xeon).", "r²SCAN+rVV10 elastic constants in VASP, 6 runs (99 to 101 atoms): 575 to 927 s each on 16 vCPUs (AMD EPYC, Intel Xeon).", "HSE06 levels in VASP, 4 runs (99 to 101 atoms): 75 to 143 s each on 16 vCPUs (AMD EPYC, Intel Xeon).", "r²SCAN optical spectrum in VASP, 4 runs (99 to 101 atoms): 360 to 590 s each on 16 vCPUs (AMD EPYC, Intel Xeon).", "melt and quench on the learned potential PET-MAD-S 1.6, 2 runs (101 atoms): 4,524 to 4,582 s each on 4 vCPUs (AMD EPYC)."]}